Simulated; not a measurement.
{"formula": "YZr2N3", "space_group": "I4/mmm", "property": "phonon-limited electrical resistivity", "method": {"name": "Harmonic phonons and their coupling to the electrons by linear response in r²SCAN, without spin–orbit coupling, and then the Boltzmann equation, whose result our own script scales to the converged plasma energy", "program": "dft", "known_error": "In our tests it gave 0.35 to 1.6 times the measured resistivities of 37 compounds, and typically 0.85 times."}, "notes": ["The mesh of phonons stands for a supercell 14 Å wide. The electrons' smearing of 0.4 eV, with which the phonons were calculated, can hide a weak charge-density wave. For the sums over the Fermi surface, the phonons and their coupling were interpolated onto a much denser mesh.", "The resistivity that is given without an axis is the inverse of the conductivity's mean over directions, the mean free path is a mean too, and the plasma energy a root mean square.", "In our tests on 20 superconductors, λ in r²SCAN was typically 1.5 times the value inferred from experiment."], "caution": "Some of these results are doubtful; see the notes after them.", "structure": {"cell": {"a": 3.313, "c": 13.997}, "sites": [["Y", "2a", 0, 0, 0], ["Zr", "4e", 0, 0, 0.332], ["N", "2b", 0, 0, 0.5], ["N", "4e", 0, 0, 0.1712]], "relaxed_in": "r²SCAN", "starting_structure": "a calculated one from the Alexandria database"}, "values": {"resistivity_300K_microohm_cm": 23, "resistivity_by_axis_300K_microohm_cm": {"a": 21, "c": 26}, "resistivity_rise_300K_percent_per_K": 0.42, "resistivity_77K_microohm_cm": 2.2, "resistivity_of_8nm_wire_along_best_of_three_axes_300K_microohm_cm": 32, "current_weighted_mean_free_path_300K_nm": 5.2, "drude_lifetime_300K_fs": 5.5, "electronic_thermal_conductivity_by_wiedemann_franz_300K_W_per_m_K": 32, "plasma_energy_eV": 6.3, "plasma_energy_by_axis_eV": {"a": 6.7, "c": 5.3}, "root_mean_square_fermi_speed_1e6_m_per_s": 0.88, "states_of_both_spins_at_fermi_level_per_eV_per_atom": 0.25, "electron_phonon_coupling_lambda": 0.7, "transport_electron_phonon_coupling": 0.88, "phonon_energy_below_which_half_of_the_transport_coupling_lies_meV": 24, "phonon_energy_below_which_half_of_the_resistivity_at_77K_lies_meV": 18}, "ground_state": {"method": "r²SCAN", "program": "dft", "energy_above_hull_meV_per_atom": 46, "magnetic_order": "none"}, "notes_on_the_results": {"notes": ["In μΩ cm, the resistivity is 1207 times the transport coupling, λ_tr, over the square of the plasma energy in eV, times 0.86 for how fully 300 K excites the phonons, and times 0.97 for the rest: the current favours the states that scatter least, and the bands change within kT of the Fermi level. The rise with temperature and the value at 77 K are by Ziman's formula, which at 77 K lay 10 to 80% above the full Boltzmann equation in our tests.", "The wire is a square one along a, the best of three directions at right angles, whose walls scatter every electron diffusely. Wires in other directions may differ: in our two tests on cubic metals, they gave up to 7% more in NiAl, and about twice as much in ReO₃.", "The mean free path isn't scaled to the converged plasma energy, and its convergence with the mesh for the Fermi surface wasn't checked. With an eighth of the points on the mesh for the Fermi surface, the resistivity comes out 2% lower, and changes by up to 2% along single directions, and the wire's differs by 1%. The full mesh's density of states is within 3% of the converged one. The phonons' own mesh wasn't refined. The phonons were calculated directly at none of the wavevectors that would double the primitive cell, so an instability there could be missed."]}, "run_times": {"this_property": ["r²SCAN single point, 2 runs (6 atoms): 5 s (147 k-points) and 5 s (1,125 k-points) on 4 vCPUs.", "r²SCAN relaxation, 2 runs (6 atoms, 4 steps): 5 s (512 k-points) and 9 s (1,125 k-points) on 4 vCPUs.", "r²SCAN DFPT electron–phonon coupling with its ground state, Boltzmann resistivity and Eliashberg equations (6 atoms, 200 k-points, 25-point q-mesh, 5,400-point fine k- and q-mesh): 24 min on 16 vCPUs (AMD EPYC).", "Together these used 6.4 vCPU-hours."]}}